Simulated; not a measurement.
{"fragment": "CH3CH2CH2", "formula": "C3H7", "face": "CoSi₂(111)", "about": "Part of a network of reactions for the thermal atomic layer deposition of CoSi2 on itself. The slab was cut from the crystal at rev-vdW-DF2's lattice (a = 5.349 Å), and is 10.7 Å thick, with its lowest 50% of atoms held and Si outermost. In rev-vdW-DF2 it had the lowest surface energy of 18 endings of 9 low-index faces that aren't polar, each in its smallest cell, at chemical potentials midway between those of the film's equilibria with its two neighbouring solids. In rev-vdW-DF2's tests of this slab with Cl, CO and an adatom, a finer k-mesh than the energies' moved an energy of adsorption by up to 0.02 eV (1.6%), a wider cell (where the site was the same) by 0.01 eV (1.2%), and more held layers by 0.09 eV (7.5%), where the percentages are of those energies' mean size.", "method": "Plane-wave PAW DFT. rev-vdW-DF2 made the structures and vibrations, from starts that learned potentials proposed, and r²SCAN+rVV10, optB88-vdW and RPBE are single points on those structures. optB88-vdW is close kin to rev-vdW-DF2, so their agreement shows little, and RPBE has no dispersion, so it binds large fragments too weakly. A star marks what is adsorbed. Each fragment is alone in its cell on a clean face, where a film that grows is crowded and rough. Energies are electronic, with no zero-point energy unless they say so. The slab is Co36Si72, with its lowest 54 atoms held, in a cell of 1.12 nm² by 27.5 Å, with a dipole correction. Its k-mesh is 2×2 shifted for structures and 3×3 shifted for energies, which are extrapolated from a Gaussian smearing of 0.2 eV. Each energy had a search for lower electronic states. rev-vdW-DF2's also tested for a magnet, and the other methods have spin only where it found one. Free molecules and solids were relaxed in rev-vdW-DF2 too, in cells and meshes of their own, and each method has one cutoff for them and the slab. Atoms count as bonded within 1.22 times the sum of their covalent radii plus 0.1 Å, and hollows of different stacking aren't told apart. Wavenumbers are with the slab held still, so by the reduced mass the stretch of a bond to one of its atoms is too low, by up to about half where that atom is much the lighter.", "search": "The learned potential PET-MAD relaxed 112 starts, which were made by docking it at random sites. It then tried 64 changes to the lowest. Another learned potential relaxed 144 more starts. DFT relaxed 4 of the proposed structures.", "known_errors": ["Against 9 binding energies of H, O and small molecules on Ru, Rh and Ir, derived from measurements, the mean absolute error was 0.33 eV (29% of the mean size) in rev-vdW-DF2, 0.49 (43%) in r²SCAN+rVV10, 0.33 (29%) in optB88-vdW and 0.29 (25%) in RPBE. In rev-vdW-DF2, all of them were too strong. RPBE's error is mostly that of NH₃ and two alkanes, which it binds too weakly or not at all. In rev-vdW-DF2, 7 differences between them of over 0.2 eV (0.61 on average) were 25% off, and 100% had the right sign. So rev-vdW-DF2 missed our pass mark (0.2 eV and 25%, with differences under 50% off and 85% right in sign). Trends between faces are barely tested. No measured case had a halogen, a precursor or a large ligand, or was on Mo or a compound.", "A random 75 early fragments were searched again, about three times as hard and from another seed. In rev-vdW-DF2 that found a state over 0.1 eV lower (3% of a mean formation energy) in 6 of them, by at most 0.8 eV. The larger ones among them had had about 50 to 65 starts on PET-MAD, where later ones have 112."], "formation_energy_eV": {"reaction": "3 CH4(g) → CH3CH2CH2* + 2.5 H2(g)", "rev-vdW-DF2": 1.31, "r²SCAN+rVV10": 1.39, "optB88-vdW": 1.27, "RPBE": 2.15, "range": "0.88 eV, 58% of their mean size (0.12 eV without RPBE)", "signs": "agree"}, "in_rev-vdW-DF2": {"bonded": "C to 1 Si", "bonds_to_the_slab_Å": {"C1–Si(s)": [1.92]}, "own_bonds_Å": {"C1–C4": 1.53, "C4–C7": 1.53}, "bader_charge_e": -0.57, "bader_charges_e": {"C1": -0.62, "C4": 0.06, "C7": 0.03}, "work_function_eV": {"clean": 5.15, "with_it": 4.85}, "largest_move_of_a_slab_atom_Å": 0.07, "poses_and_their_eV_above_it_on_the_structures_mesh": [["C to 1 Si", 0.0], ["C to 1 Si", 0.04], ["C to 1 Si", 0.08], ["C to 1 Si; H to 1 Co", 0.21]], "structure_Å": "C1 0.00 0.00 1.98; H2 0.89 -0.60 2.24; H3 -0.89 -0.60 2.25; C4 0.01 1.33 2.74; H5 0.89 1.92 2.45; H6 -0.88 1.92 2.45; C7 0.01 1.12 4.26; H8 0.89 0.56 4.58; H9 0.01 2.09 4.79; H10 -0.88 0.56 4.58; Si(s) -0.01 0.12 0.07"}, "run_times": ["a search for a fragment's poses with the learned potential PET-MAD (118 atoms): 691 s on 16 vCPUs (AMD EPYC).", "relaxations with a learned potential, and not DFT (118 atoms): 12 s on one shared H100.", "rev-vdW-DF2 relaxation of a slab, 5 runs (108 to 118 atoms): 32 to 145 s each on 16 vCPUs (AMD EPYC).", "rev-vdW-DF2 single point on a slab, with a search for lower electronic states, 3 runs (108 to 118 atoms): 19 to 315 s each on 16 vCPUs (AMD EPYC).", "r²SCAN+rVV10 single point on a slab, with a search for lower electronic states, 2 runs (108 to 118 atoms): 115 to 217 s each on 16 vCPUs (AMD EPYC, Intel Xeon).", "optB88-vdW single point on a slab, with a search for lower electronic states, 2 runs (108 to 118 atoms): 45 to 61 s each on 16 vCPUs (AMD EPYC).", "RPBE single point on a slab, with a search for lower electronic states, 2 runs (108 to 118 atoms): 34 to 57 s each on 16 vCPUs (AMD EPYC).", "rev-vdW-DF2 force constants of an adsorbate by finite differences in the DFT code, 2 runs (118 atoms): 597 to 929 s each on 16 vCPUs (AMD EPYC)."]}